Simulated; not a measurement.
{"formula": "CaMnO2", "space_group": "R-3m", "property": "relaxed structure and formation energy", "method": {"name": "r²SCAN+U (U = 1.7 eV on Mn)", "program": "dft", "known_error": "On oxides and halides with a U in our tests, it missed measured formation enthalpies by 0.03 eV per atom and volumes by 1% on average. Its competing phases and elements may have used any of our builds. Put on one zero, their energies agreed within 0.13 meV per atom in nine of ten, but about one magnetic run in fifty ended in another state."}, "notes": ["A learned potential took the relaxation's first steps, and DFT finished it. No distortion of lower symmetry was looked for, except any that an order of spins or orbitals brings, so the crystal may be unstable against one.", "The hull is built from a list of measured and predicted phases of these elements, in the same method. Most of those were relaxed by a learned potential and then loosely by DFT, which in a few left the potential's cell as it was.", "The energies of the metals with a U, and of O₂, F₂ and Cl₂, each have a shift that is fitted to measured formation enthalpies.", "The formation energy is relative to fcc Ca, Mn's fitted energy and O₂'s fitted energy.", "The relaxed crystal is itself among the listed phases, one from the Materials Project.", "Its gap is called direct or indirect in the zone of the magnetic cell, which is 4 times as large as the crystal's primitive cell and folds its bands.", "In our tests on oxides of divalent Mn or Ni, the gap in r²SCAN with a U was mostly too narrow, by up to 1.8 eV.", "r²SCAN+U can choose the wrong magnetic order, or give one to a crystal that really has none."], "caution": "Some of these results are doubtful; see the notes after them.", "values": {"formation_energy_eV_per_atom": -2.609, "energy_above_hull_meV_per_atom": 23, "band_gap_eV": 3.15, "gap_is_direct": false, "least_direct_gap_eV": 3.32, "density_g_per_cm3": 4.3, "volume_Å3_per_atom": 12.27, "magnetic_order": "antiferromagnetic", "kind_of_order_is_decided_in_this_method": true, "net_moment_μB_per_formula_unit": 0.0, "dimensions_of_bonding": 3, "is_polar": false, "nearest_neighbours_Å": {"Mn–O": 2.27, "Ca–O": 2.35}, "neighbours": {"Ca": "6 O at 2.35 Å [CaO₆ octahedron]", "Mn": "6 O at 2.27 Å [MnO₆ octahedron]", "O": "3 Mn at 2.27 Å and 3 Ca at 2.35 Å"}, "shortest_distances_of_other_pairs_Å": {"Ca–Mn": 3.25, "Ca–Ca": 3.28, "Mn–Mn": 3.28}, "lowest_mixture_of_other_formulas": [{"formula": "CaO", "space_group": "Fm-3m", "share_of_atoms": 0.5, "formation_energy_eV_per_atom": -3.293, "structure_is_from": "the Materials Project"}, {"formula": "MnO", "space_group": "Fm-3m", "share_of_atoms": 0.5, "formation_energy_eV_per_atom": -1.97, "structure_is_from": "the Materials Project"}], "energy_above_that_mixture_meV_per_atom": 23}, "structure": {"cell": {"a": 3.277, "c": 15.836}, "sites": [["Ca", "3a", 0, 0, 0], ["Mn", "3b", 0, 0, 0.5], ["O", "6c", 0, 0, 0.2457]], "relaxed_in": "r²SCAN+U (U = 1.7 eV on Mn)", "before_relaxation": {"source": "a calculated one from the Materials Project", "space_group": "R-3m", "cell": {"a": 3.311, "c": 16.014}, "sites": [["Ca", "3a", 0, 0, 0], ["Mn", "3b", 0, 0, 0.5], ["O", "6c", 0, 0, 0.246]]}}, "notes_on_the_results": {"notes": ["Through its 6 O, Ca shares edges with 6 Ca and 6 Mn, and corners with 6 Mn. Through its 6 O, Mn shares edges with 6 Ca and 6 Mn, and corners with 6 Ca.", "Another structure of this formula, one from the Materials Project in space group Pmmn, lies 4 meV per atom below the crystal, which counts as a tie, and has nearly the same volume.", "In its magnetic order, a distortion shifts atoms by up to 0.02 Å, which is averaged out in the structure that is given.", "Occupations of the d shells' natural orbitals, out of 1 for each spin, with U = 1.7 eV on Mn: Mn, majority 1.00 × 5 and minority 0.09 × 2, 0.03 × 3."]}, "run_times": {"relaxation_and_ground_state": ["The learned potential PET-OMat, first guess at the structure, which DFT may not use (4 atoms): 9 s on 4 vCPUs (Intel Xeon).", "r²SCAN+U single point, 10 runs (spin-polarised): from 6 s (4 atoms, 196 k-points) to 14 s (16 atoms, 64 k-points, light settings) on 4 vCPUs (AMD EPYC), summing to 90 s.", "r²SCAN+U single point, 2 runs (spin-polarised): 9 s (8 atoms, 432 k-points) and 15 s (16 atoms, 216 k-points) on 16 vCPUs (AMD EPYC).", "r²SCAN+U relaxation (4 atoms, 196 k-points, spin-polarised, 5 steps): 9 s on 4 vCPUs (AMD EPYC).", "r²SCAN+U relaxation, 2 runs (spin-polarised, 5 steps): 18 s (8 atoms, 432 k-points) and 21 s (16 atoms, 216 k-points) on 16 vCPUs (AMD EPYC).", "r²SCAN+U single point with band energies, 2 runs (16 atoms, 216 k-points, spin-polarised): 15 s (bands at 10 k-points) and 27 s (bands at 104 k-points) on 16 vCPUs (AMD EPYC).", "Together these used 35 vCPU-minutes."]}}